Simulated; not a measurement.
{"formula": "CsGdO2", "space_group": "R-3m", "property": "orbital make-up of the electronic states", "method": {"name": "r²SCAN, with Löwdin's projections of the states", "program": "our DFT code", "known_error": "In our tests on 61 crystals, our DFT code and VASP agreed within 0.05 eV on a centre and 1 point on a share nine times in ten, but another choice of orbitals often changes a share by 10 to 60% of itself, and typically moves a centre by 0.1 eV, or by 0.3 for an early metal's d and 0.7 for a metal's p."}, "notes": ["Our DFT code projects the states on free atoms' orbitals, made orthogonal by Löwdin's method, and our own script averages over energy, so counts and shares are approximate.", "A shell's centre is the mean energy of the middle 80% of its filled states, over all its element's atoms, and its marks are the means around their 10% and 90% points. Its count includes its share of the bonds, so a formally empty shell has one too.", "What a shell has below the lowest energy that is counted, as in the 2s bands of N, O and F, is left out, so its count can be short.", "r²SCAN puts Gd's filled 4f states about 3 eV too high, and its empty ones too low.", "Energies are from the valence-band top, and states are counted down to −12 eV, or −17 for Cs 5p. A shell may have gaps between its marks, so its centre is a mean and needn't be a level. Weight in a distant band can pull a mark far out, and the centre too.", "The shares of the highest filled and the lowest empty state are means over any states that are degenerate with them. Those within 0.3 eV can differ, since a flatter band nearby can outweigh that state.", "The empty d shell of Cs isn't projected on, so the other atoms' shares take in part of that weight.", "The d shell of Gd is wide enough to take in part of the neighbours' states, so its weight in the filled states can be too high.", "These states are calculated without spin–orbit coupling, which would split Cs 5p and Gd 4f.", "The remaining notes are on the crystal's structure and ground state.", "The gap in r²SCAN is typically 20 to 30% too narrow, by our tests.", "r²SCAN can choose the wrong magnetic order, or give one to a crystal that really has none."], "caution": "Some of these results are doubtful; see the notes after them.", "structure": {"cell": {"a": 3.588, "c": 20.594}, "sites": [["Cs", "3a", 0, 0, 0], ["Gd", "3b", 0, 0, 0.5], ["O", "6c", 0, 0, 0.2221]], "relaxed_in": "r²SCAN", "starting_structure": "a calculated one from the Alexandria database"}, "values": {"filled_shells": {"Cs 5p": {"electrons_per_atom": 5.9, "centre_eV": -8.05, "lower_mark_eV": -9.4, "upper_mark_eV": -7.1}, "Gd 5d": {"electrons_per_atom": 1.2, "centre_eV": -1.69, "lower_mark_eV": -3.1, "upper_mark_eV": -0.8}, "Gd 4f": {"electrons_per_atom": 7.1, "centre_eV": -2.16, "lower_mark_eV": -2.4, "upper_mark_eV": -1.4}, "O 2p": {"electrons_per_atom": 5.0, "centre_eV": -1.2, "lower_mark_eV": -2.2, "upper_mark_eV": -0.3}}, "shares_within_0.3_eV_of_the_valence_band_top_percent": {"O 2p": 83, "Gd 4f": 12, "Gd 5d": 1, "the rest": 4}, "shares_within_0.3_eV_of_the_conduction_band_bottom_percent": {"Gd 5d": 30, "O 2p": 3, "Gd 4f": 1, "the rest": 67}, "shares_of_the_highest_filled_state_percent": {"O 2p": 84, "Gd 4f": 11, "the rest": 4}, "shares_of_the_lowest_empty_state_percent": {"Gd 5d": 32, "O 2p": 3, "the rest": 66}}, "ground_state": {"method": "r²SCAN", "program": "our DFT code", "energy_above_hull_meV_per_atom": 0, "magnetic_order": "antiferromagnetic"}, "notes_on_the_results": {"notes": ["The highest energy at which Cs 5p holds most of the states is −6.75 eV, and the next band begins 4.00 eV above that.", "The rest of the states lies in shells that aren't named, such as most elements' outer s, or in no orbital, as between the atoms. At the conduction-band bottom it is so large that the named shells are a poor description. Most metals' empty p shells aren't projected on, so their neighbours' counts and shares take in part of that weight."]}, "run_times": {"this_property": ["Our DFT code, r²SCAN single point with density of states (8 atoms, 196 k-points, 2,304-point k-mesh for the density of states, spin-polarised): 1.7 min on 16 vCPUs (Intel Xeon)."]}}